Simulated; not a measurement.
{"formula": "BiGaTeO6", "space_group": "P312", "property": "quasiparticle band gap", "method": {"name": "G₀W₀ from r²SCAN, without phonons or spin–orbit coupling, but for the values that name the coupling", "program": "dft", "known_error": "In our tests on nine simple compounds of Tl, Pb or Bi, G₀W₀ from r²SCAN was 0.3 eV too wide on average with spin–orbit coupling."}, "notes": ["For the gap with spin–orbit coupling, each band edge is moved as the coupling moves it in r²SCAN.", "Excitons absorb light below this gap: by some tens of meV in a covalent semiconductor, by up to several tenths of an eV in an oxide, and by 1 to 4 eV where molecular ions or separate groups, such as NO₂⁻ or VO₄³⁻, hold them.", "The DFT code gives the quasiparticle levels, and our own scripts extrapolate them in plane waves and k-points and interpolate them onto a denser mesh of k-points.", "Coordinates of k are in the reciprocal axes of the conventional cell."], "structure": {"cell": {"a": 5.163, "c": 5.01}, "sites": [["Bi", "1a", 0, 0, 0], ["Ga", "1d", "1/3", "2/3", 0.5], ["Te", "1f", "2/3", "1/3", 0.5], ["O", "6l", 0.3741, 0.0073, 0.2854]], "relaxed_in": "r²SCAN", "starting_structure": "a calculated one from the Open Quantum Materials Database"}, "values": {"band_gap_eV": 4.16, "gap_type": "indirect", "valence_top_at": "near k = (0.34, 0.33, 0.17)", "conduction_bottom_at": "A", "least_direct_gap_eV": 4.35, "least_direct_gap_at": "near k = (0.34, 0.33, 0.21)", "numerical_error_eV": 0.07, "quasiparticle_weight_at_valence_top": 0.78, "quasiparticle_weight_at_conduction_bottom": 0.82, "gap_between_the_same_states_in_r²SCAN_eV": 2.84, "gap_between_the_same_states_with_bare_exchange_eV": 10.3, "band_gap_with_spin_orbit_eV": 3.66, "gap_type_with_spin_orbit": "indirect, but nearly direct", "conduction_bottom_with_spin_orbit_at": "near k = (0.33, 0.33, 0.22)", "least_direct_gap_with_spin_orbit_eV": 3.68}, "measured": ["Measured: band gap 3.49 eV (298 K, UV-vis diffuse reflectance)."], "ground_state": {"method": "r²SCAN", "program": "dft", "energy_above_hull_meV_per_atom": 0, "band_gap_eV": 2.84, "band_gap_with_spin_orbit_eV": 2.31, "magnetic_order": "none"}, "notes_on_the_results": {"notes": ["On 64 k-points, with the screening and the empty bands cut off at 100 eV, G₀W₀'s gap is an unconverged 3.90 eV. Extrapolating the mesh, from 24 and 64 points, changes that by −0.01 eV. Extrapolating the basis, by runs with harder PAW files and cutoffs of up to 260 eV on a coarser mesh, and by a remainder that is fitted to higher cutoffs in small cells, changes it by +0.27 eV. An edge lies between the mesh's points, where the correction is interpolated. The numerical error is about ±0.07 eV, mostly from the basis."]}, "run_times": {"this_property": ["G₀W₀@r²SCAN quasiparticle energies with their ground state, 6 runs (9 atoms): from 7 s (2×2×2 k-mesh, 303 bands, 100 eV screening cutoff) to 50 s (2×2×2 k-mesh, 1,149 bands, 260 eV screening cutoff) on 4 vCPUs (AMD EPYC), summing to 2.2 min.", "r²SCAN single point with band energies, 2 runs (9 atoms, 96 k-points): 7 s (bands at 3 k-points) and 8 s (bands at 4 k-points) on 4 vCPUs (AMD EPYC).", "r²SCAN+SOC single point with band energies (9 atoms, 96 k-points, with a search for the band edges over many further k-points): 11 s on 16 vCPUs (AMD EPYC).", "Together these used 13 vCPU-minutes."]}}